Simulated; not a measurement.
{"guest": "Br", "face": "PtSi(011)", "about": "Br in place of Si, from the face inwards. That bears on whether it gathers at the face of a growing film of PtSi, or is buried in it. The face was cut from the crystal with a = 5.66, b = 3.63, c = 5.97 Å, with Si outermost.", "method": "Plane-wave PAW DFT in VASP 6.6.1, with its usual datasets at 450 eV. rev-vdW-DF2 made the structures, from the proposals of the learned potential PET-MAD. RPBE, BEEF-vdW and r²SCAN+rVV10 are single points on those, with all lengths scaled to each one's own lattice. The face is an ideal one, in a small cell with no other defect, and energies are electronic unless they say otherwise. The slab is Pt32Si32, 11.3 Å thick with its lowest 20 atoms held, in a cell of 0.79 nm² by 24.9 Å. Its k-mesh is 3×3 for structures and 4×4 shifted for energies, which are extrapolated from a Gaussian smearing of 0.2 eV, and have a dipole correction. The slab's runs have no spin, and each state was tested for a magnet from one start in rev-vdW-DF2. As the clean slab relaxed, an atom moved by 0.34 Å from the ideal cut. Against rev-vdW-DF2's, lengths are +0.7% in RPBE, +0.5% in BEEF-vdW, -0.5% in r²SCAN+rVV10. The guest is counted from HBr less ½ H2, in the gas, and the atom that it replaces from solid Si, which needn't be in equilibrium with this compound.", "search": "One Si atom was replaced in each of 4 of its planes. At each site, PET-MAD relaxed 32 starts up to 1.5 Å off the site, and DFT the lowest one or two that stayed within 2.4 Å of it and left the other atoms on theirs. Any structure in which whole planes of the film had slid was set aside, even if lower, since these values are for the unfaulted film. The guest may be lower between the atoms, on top of the face, or where a neighbour has filled the site, none of which is sought here, and nor is any barrier.", "known_errors": ["Our check against measurements, mostly quoted ones, had only lone atoms in pure metals, with no halogen and only two on a lattice site. It added the interstitials' zero-point energies. For the deepest H's energy against the enthalpy of solution in the bulk, in 14 cases (H), rev-vdW-DF2 was off by a mean 0.11 eV (24% of their mean size), and by 21% in the changes between them, which met our mark. The first figure is 42% in RPBE, 52% in BEEF-vdW and 23% in r²SCAN+rVV10. For the face's state against the deepest, beside the enthalpy of segregation, in 15 cases (C, S, Si and H), rev-vdW-DF2 was off by a mean 0.29 eV (23% of their mean size), and by 56% in the changes between them, which missed our mark. The first figure is 25% in RPBE, 25% in BEEF-vdW and 30% in r²SCAN+rVV10. Those on a lattice site were off by 0.70 eV (50%) and 0.75 eV (79%), against measurements that we had marked beforehand as weak.", "In random samples, the differences between a case's states and tops moved by a mean 0.01 eV (1% of their mean size) and at most 0.10 eV, in 174 cases, with two more k-points each way in rev-vdW-DF2. Lone atoms' formation energies then moved by a mean 0.01 eV (1% of their mean size) and at most 0.14 eV, in 171 cases. The Bader charges' grid wasn't tested.", "Our DFT code, a second code with its own datasets, differed on the energies between states and tops by a mean 0.02 eV (1% of their mean size) and at most 0.14 eV, in 122 cases, and in r²SCAN+rVV10 by a mean 0.02 eV (1% of their mean size) and at most 0.15 eV, in 122 cases. It didn't repeat the formation energies.", "On lattice sites, a larger slab moved those differences in rev-vdW-DF2 by a mean 0.11 eV (13% of their mean size) and at most 0.53 eV, in 18 cases, and the formation energies by a mean 0.09 eV (5% of their mean size) and at most 0.59 eV, in 20 cases.", "Between the atoms, a larger slab moved those differences in rev-vdW-DF2 by a mean 0.08 eV (4% of their mean size) and at most 0.37 eV, in 9 cases, and the formation energies by a mean 0.05 eV (4% of their mean size) and at most 0.20 eV, in 9 cases.", "With three times the starts, on the same potential, 1 of 119 states and 1 of 15 tops were new or over 0.05 eV lower."], "sites": [{"site_under_the_outermost_atoms_Å": 0.0, "the_guest_lies": "beside or over the vacancy, rather than in it", "formation_energy_eV": {"rev-vdW-DF2": -0.45, "RPBE": -0.1, "BEEF-vdW": -0.5, "r²SCAN+rVV10": -0.56, "range": "0.46 eV, 114% of their mean size", "signs": "agree"}, "energy_over_that_at_5.1_Å_eV": {"rev-vdW-DF2": -3.59, "RPBE": -3.75, "BEEF-vdW": -3.7, "r²SCAN+rVV10": -4.02, "range": "0.43 eV, 11% of their mean size", "signs": "agree"}, "in_rev-vdW-DF2": {"move_off_the_site_Å": 2.14, "height_over_the_clean_face's_outermost_atoms_Å": 1.22, "nearest_neighbours_Å": {"Pt": [2.59, 2.75]}, "bader_charge_e": -0.32, "largest_move_of_a_film_atom_Å": 0.29, "it_and_its_neighbours_Å": "Br 0.00 0.00 1.22; Pt 1.16 -0.95 -0.90; Pt -1.08 0.96 -1.12"}}, {"site_under_the_outermost_atoms_Å": 1.9, "outcome": "No minimum was found with the guest on that site. DFT's starts ended 4 with the guest over 2.4 Å from the site."}, {"site_under_the_outermost_atoms_Å": 3.1, "the_guest_lies": "in the site", "formation_energy_eV": {"rev-vdW-DF2": 3.29, "RPBE": 3.84, "BEEF-vdW": 3.35, "r²SCAN+rVV10": 3.65, "range": "0.55 eV, 16% of their mean size", "signs": "agree"}, "energy_over_that_at_5.1_Å_eV": {"rev-vdW-DF2": 0.15, "RPBE": 0.19, "BEEF-vdW": 0.16, "r²SCAN+rVV10": 0.18, "range": "0.04 eV, 24% of their mean size", "signs": "agree"}, "in_rev-vdW-DF2": {"move_off_the_site_Å": 0.28, "height_over_the_clean_face's_outermost_atoms_Å": -2.94, "nearest_neighbours_Å": {"Pt": [2.61, 2.65, 2.76, 2.82, 2.82, 2.85], "Si": [3.12, 3.18]}, "bader_charge_e": -0.16, "largest_move_of_a_film_atom_Å": 0.64, "it_and_its_neighbours_Å": "Br 0.00 0.00 -2.94; Pt 2.32 0.26 -4.10; Pt -0.34 2.29 -4.24; Pt 0.61 -2.44 -4.07; Pt -2.62 0.21 -3.97; Pt -1.20 -0.85 -0.52; Pt 1.10 1.07 -0.53; Si -0.23 -2.87 -1.74; Si -1.57 -1.80 -5.03"}}, {"site_under_the_outermost_atoms_Å": 5.1, "the_guest_lies": "in the site", "formation_energy_eV": {"rev-vdW-DF2": 3.14, "RPBE": 3.65, "BEEF-vdW": 3.19, "r²SCAN+rVV10": 3.46, "range": "0.51 eV, 15% of their mean size", "signs": "agree"}, "in_rev-vdW-DF2": {"move_off_the_site_Å": 0.37, "height_over_the_clean_face's_outermost_atoms_Å": -5.02, "nearest_neighbours_Å": {"Pt": [2.62, 2.66, 2.68, 2.69, 2.82, 2.87], "Si": [3.17]}, "bader_charge_e": -0.17, "largest_move_of_a_film_atom_Å": 0.74, "it_and_its_neighbours_Å": "Br 0.00 0.00 -5.02; Pt -1.11 -1.04 -7.14; Pt -0.61 2.37 -3.97; Pt -2.20 -0.13 -3.50; Pt 0.43 -2.34 -3.74; Pt 2.62 -0.28 -4.01; Pt 1.19 0.99 -7.43; Si 0.22 2.95 -6.16"}}], "doubts": ["Some of these results are doubtful; see the notes after them."], "notes_on_the_results": {"doubts": ["The state at 0.0 Å isn't the lowest that was found. A structure with the guest over 2.4 Å from the site lies 0.57 eV lower, in rev-vdW-DF2 on the structures' mesh, and such structures weren't sought for themselves."]}, "run_times": ["rev-vdW-DF2 single points on a crystal at several volumes in VASP, 2 runs (2 to 8 atoms): 395 to 790 s each on 16 vCPUs (AMD EPYC).", "RPBE single points on a crystal at several volumes in VASP, 2 runs (2 to 8 atoms): 23 to 208 s each on 16 vCPUs (AMD EPYC).", "BEEF-vdW single points on a crystal at several volumes in VASP, 2 runs (2 to 8 atoms): 395 to 862 s each on 16 vCPUs (AMD EPYC).", "r²SCAN+rVV10 single points on a crystal at several volumes in VASP, 2 runs (2 to 8 atoms): 367 to 845 s each on 16 vCPUs (AMD EPYC).", "a search with the learned potential PET-MAD, 5 runs (64 atoms): 73 to 132 s each on 16 vCPUs (AMD EPYC).", "rev-vdW-DF2 relaxation of a slab in VASP, with the learned potential PET-MAD choosing the steps, 10 runs (64 atoms): 669 to 4,299 s each on 16 vCPUs (AMD EPYC, Intel Xeon).", "rev-vdW-DF2 single point on a slab in VASP, with Bader's charges by critic2, 4 runs (64 atoms): 338 to 635 s each on 16 vCPUs (AMD EPYC).", "RPBE, BEEF-vdW and r²SCAN+rVV10 single points on a slab in VASP, 4 runs (64 atoms): 1,931 to 3,328 s each on 16 vCPUs (AMD EPYC, Intel Xeon).", "rev-vdW-DF2 test for spin in VASP, 4 runs (64 atoms): 1,245 to 11,594 s each on 16 vCPUs (AMD EPYC).", "rev-vdW-DF2 relaxation of a molecule, and its single points in four functionals, in VASP, 2 runs (2 atoms): 132 to 145 s each on 16 vCPUs (AMD EPYC)."]}